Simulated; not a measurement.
{"formula": "K3VCl7", "space_group": "Cm", "property": "effective masses", "method": {"name": "r²SCAN+U+rVV10 without spin–orbit coupling or phonons, as the bare bands' conductivity masses, averaged over each edge's carriers at 300 K", "program": "The DFT code and BoltzTraP2 26.3.1"}, "notes": ["A carrier's mass is the harmonic mean over directions.", "The distance to the next band is the least at one k-point, among the states within 0.1 eV of the edge.", "A density-of-states mass is that of one band with both spins which would hold as many carriers.", "The moments are held in their order, which a real crystal may have lost at 300 K. Another order, even of nearly the same energy, can halve or double a heavy mass.", "Values are capped at 50 mₑ. A heavier mass is only rough, and the interpolation's noise can make it far too light.", "These masses can depend strongly on the U, and with the same U two codes differed by a quarter in one of our tests. Real carriers in such a crystal may hop as small polarons, which are left out.", "Coordinates of k are in the reciprocal axes of the conventional cell.", "The remaining notes are on the crystal's structure and ground state.", "In our tests on five chlorides and bromides, the gap in r²SCAN with a U was up to 1.5 eV too narrow.", "r²SCAN+U+rVV10 can choose the wrong magnetic order, or give one to a crystal that really has none.", "A U can give moments to a compound with one d electron that really has none, as it does the metal SrVO₃, and VO₂, whose ions really pair."], "caution": "Some of these results are doubtful; see the notes after them.", "values": {"electron_mass_mₑ": 6.0, "electron_masses_by_direction_mₑ": {"along a": 3.8, "along b": 4.5, "normal to the ab plane": "over 50"}, "electron_density_of_states_mass_mₑ": 3.5, "effective_density_of_conduction_states_at_300_K_per_cm3": 1.6e+20, "conduction_bottom_at": "zone-boundary point k = (0, 0, 0.5)", "distance_to_the_next_conduction_band_of_its_spin_eV": 0.01, "distance_to_the_conduction_bottom_of_the_other_spin_eV": 0.87, "hole_mass_mₑ": 13, "hole_masses_by_direction_mₑ": {"at 8° from [101]": 8.2, "along b": 14, "at 13° from [10−1]": 23}, "hole_density_of_states_mass_mₑ": 6.9, "effective_density_of_valence_states_at_300_K_per_cm3": 4.6e+20, "valence_top_at": "zone-boundary point k = (0, 1, 0)", "distance_to_the_next_valence_band_of_its_spin_eV": 0.09, "distance_to_the_valence_top_of_the_other_spin_eV": 0.17}, "structure": {"cell": {"a": 8.63, "b": 9.288, "c": 8.051, "beta": 107.75}, "sites": [["K", "2a", 0, 0, 0], ["K", "4b", 0.069, 0.2719, 0.551], ["V", "2a", 0.4853, 0, 0.0631], ["Cl", "2a", 0.3542, 0, 0.2871], ["Cl", "2a", 0.6128, 0, 0.8475], ["Cl", "2a", 0.8838, 0, 0.6013], ["Cl", "4b", 0.1545, 0.322, 0.2082], ["Cl", "4b", 0.3067, 0.1733, 0.9062]], "relaxed_in": "r²SCAN+U+rVV10 (U = 1 eV on V)", "starting_structure": "a calculated one from the Alexandria database"}, "ground_state": {"method": "r²SCAN+U+rVV10", "program": "dft", "energy_above_hull_meV_per_atom": 77, "magnetic_order": "ferromagnetic", "kind_of_order_is_decided_in_this_method": false}, "notes_on_the_results": {"notes": ["Electrons, whose edge lies at the zone-boundary point k = (0, 0, 0.5): 3.81 mₑ along a, 4.49 along b and 58 normal to the ab plane, with a harmonic mean of 5.97. Their density-of-states mass, that of one band with both spins which would hold as many carriers as all their valleys do, is 3.45 mₑ. At the edge's own wavevector, the next band of its spin lies 0.13 eV higher. Among the states within 0.1 eV of the edge, that vertical distance falls to about 0.01 eV. The other spin's edge lies about 0.87 eV higher.", "The gap of these bands, 1.08 eV, is well under HSE06's, 2.16, but HSE06 can overstate the gaps of such compounds, so either may be the nearer.", "The remaining notes are on the crystal's structure and ground state.", "The crystal's relaxation moved far from the starting structure.", "The magnetic order is undecided, since the lowest states are too close to rank with confidence."], "on_the_method": {"known_error": "We have no test on magnets or on bands as narrow as its electrons' and holes', whose masses depend strongly on the functional and the U, and whose real carriers often hop as small polarons."}}, "run_times": {"this_property": ["r²SCAN+U+rVV10 single point with band energies, 4 runs (11 atoms, 128 k-points, spin-polarised): from 16 s (bands at 54 k-points) to 1.9 min (bands at 320 k-points) on 16 vCPUs, summing to 4.0 min.", "BoltzTraP2, band interpolation and Boltzmann transport (11 atoms, 11 bands, 302 irreducible k-points): 6 s on 4 vCPUs (Intel Xeon).", "Together these used 64 vCPU-minutes."]}}